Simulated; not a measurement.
{"formula": "Co2TiGa", "space_group": "Fm-3m", "property": "relaxed structure and ground state", "method": {"name": "vdW-DF3-opt2", "program": "VASP 6.6.1", "in_general": "The crystal is relaxed with density functional theory in VASP, a plane-wave PAW code, using vdW-DF3-opt2, a nonlocal van der Waals functional, with spin. DFT starts from a learned potential's guess (PET-MAD or PET-OMat) where that lies near the starting structure, and from the starting structure too where the guess goes far. A few collinear magnetic orders are tried wherever a moment survives, and the relaxation keeps the starting symmetry unless such an order lowers it. All this is at 0 K, for perfectly ordered crystals, without zero-point energy, spin–orbit coupling or a Hubbard U. VASP gives the energies, forces and stresses, and our own optimiser moves the atoms and the cell, with the stress corrected for the finite cutoff.", "caveats": ["This functional's exchange is a GGA's, which makes a magnetic insulator's gap far too narrow, or closes it. In our test rev-vdW-DF2 gave NiCl₂ 1.0 eV, where HSE06 gave 4.2."]}, "notes": ["This functional's exchange is a GGA's, which makes a magnetic insulator's gap far too narrow, or closes it. In our test rev-vdW-DF2 gave NiCl₂ 1.0 eV, where HSE06 gave 4.2."], "values": {"volume_Å3_per_atom": 12.12, "density_g_per_cm3": 8.07, "formation_energy_eV_per_atom": -0.534, "band_gap_eV": 0.0, "magnetic_order": "ferromagnetic", "net_spin_moment_μB_per_formula_unit": 1.0, "largest_atomic_spin_moment_μB": 0.59}, "structure": {"cell": {"a": 5.788}, "sites": [["Co", "8c", 0.25, 0.25, 0.25], ["Ti", "4a", 0, 0, 0], ["Ga", "4b", 0.5, 0.5, 0.5]], "relaxed_in": "vdW-DF3-opt2", "starting_structure": "a measured one from the Crystallography Open Database", "before_relaxation": {"space_group": "Fm-3m", "cell": {"a": 5.848}, "sites": [["Co", "8c", 0.25, 0.25, 0.25], ["Ti", "4a", 0, 0, 0], ["Ga", "4b", 0.5, 0.5, 0.5]]}}, "measured": ["Measured at an unlisted temperature: a = 5.848 Å (Ooiwa, Journal of the Physical Society of Japan 54, 1581, 1985; COD 1525031). The relaxed volume is 3.0% smaller."], "notes_on_the_results": {"notes": ["Relaxed Co₂TiGa: space group Fm-3m, 4 atoms in the primitive cell, 12.12 Å³ per atom, 8.07 g/cm³", "Neighbours: Co has 4 Ga at 2.51 Å, 4 Ti at 2.51 Å and 6 Co at 2.89 Å. Ti has 8 Co at 2.51 Å and 6 Ga at 2.89 Å. Ga has 8 Co at 2.51 Å and 6 Ti at 2.89 Å.", "Formation energy: −0.534 eV per atom, from ferromagnetic hcp Co (space group P6_3/mmc), ω-Ti (space group P6/mmm; vdW-DF3-opt2 puts this form 12 meV per atom lower than hcp Ti) and α-Ga (space group Cmce).", "Magnetism: ferromagnetic, with a net moment of 1.00 μB per formula unit (μ₀M = 0.240 T). The moments within atomic spheres, whose radii are about 0.4 of each atom's shortest bond and so grow with it, are Co 0.59, Ti −0.10 μB.", "This is the lowest state found from eight collinear starts. On the structure relaxed from parallel spins, rougher runs with fewer k-points give the states these energies in meV per Co, by the share of Co–Co pairs that are opposed: parallel, 0; 1/3 at 2.89 Å, +9.5; 1/6 at 2.89 Å, +11.4; 2/3 at 2.89 Å (0.3 μB on Co), +24. With each relaxed and with the full k-points, the best other state lies 7.6 meV per Co higher. The list leaves out the state without moments, which lies at +26.", "Band gap (vdW-DF3-opt2): none, so it is a metal. The density of states at the Fermi level, averaged over about 0.1 eV, is 0.39 per eV per atom. Its spin polarisation is 88%, in favour of the majority spin."]}, "run_times": {"this_calculation": ["VASP, vdW-DF3-opt2 single point, 9 runs: from 23 s (4 atoms, 5×5×5 k-mesh, spin-polarised, light settings) to 5.6 min (8 atoms, 1,372 k-points, spin-polarised) on 16 vCPUs, summing to 18 min.", "VASP, vdW-DF3-opt2 single point, 2 runs (16 atoms, spin-polarised): 3.6 min (128 k-points, light settings) and 26 min (256 k-points) on 32 vCPUs (AMD EPYC).", "The learned potential PET-OMat, finite-difference Hessian to precondition DFT's relaxation, 9 runs: from 8 s (4 atoms) to 12 s (16 atoms) on 4 vCPUs (AMD EPYC), summing to 88 s.", "VASP, vdW-DF3-opt2 relaxation, 6 runs: from 68 s (4 atoms, 432 k-points, 3 steps) to 14 min (8 atoms, 1,372 k-points, spin-polarised, 5 steps) on 16 vCPUs (AMD EPYC), summing to 32 min.", "VASP, vdW-DF3-opt2 relaxation, 5 runs (16 atoms): from 9.2 min (128 k-points, 6 steps) to 56 min (100 k-points, spin-polarised, 7 steps) on 32 vCPUs, summing to 2.6 h.", "VASP, vdW-DF3-opt2 single point with band energies (4 atoms, 14×14×14 k-mesh, bands at 96 k-points, spin-polarised): 97 s on 16 vCPUs (AMD EPYC).", "Together these used 114 vCPU-hours."]}}